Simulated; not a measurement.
{"material": "amorphous Si₈₂Al₁₁B₇ oxynitride with 10% N", "family": "silicate glasses and oxynitrides", "design": {"base": "Si", "second": "B", "second_percent": 7, "third": "Al", "third_percent": 11, "fourth": null, "fourth_percent": 0, "nitrogen": 10}, "nominal_atomic_percent": {"Al": 3.9, "B": 2.48, "N": 6.45, "O": 58.07, "Si": 29.09}, "method": "One cell of this glass, which learned potentials quenched from the melt and DFT then relaxed. One cell's values scatter about the glass's. Springs kept the hot anions from pairing. So fast a quench leaves more disorder than a real glass has, and the composition may really crystallise or unmix. VASP then calculated the cells in r²SCAN+rVV10 at one k-point, without spin. A cell counts as relaxed if no force is over 0.15 eV/Å. A learned potential proposes how the ions follow a strain or a field, and directions in which it slides are pinned. That can leave one cell's modulus a fifth too high. The moduli are Voigt's averages, an upper bound. Neighbours are counted within 1.32 times the cation's usual distance to its three nearest anions, and their means are over the cations. The mean bond length averages each kind of bond's median. The formation energy is from the elements' crystals and molecules, whose runs had their own cutoff and k-meshes, with no correction. The electrons' responses are plain r²SCAN's. The spectrum is of independent electrons on a finer mesh, with the empty bands raised by HSE06's shift. Tauc's line is fitted where α is 30,000 to 200,000 per cm, and no gap is given where it ends well below the cells' lowest transitions. The index is at 633 nm, from ε∞ in a finite field, with that spectrum's dispersion.", "check_against_measurements": {"summary": "Against measurements on dense films and bulk glasses of oxides and oxynitrides, this method's mean error, and its root-mean-square error in a change, were: density 1% low and 5% (45 cases); Young's modulus 18% low and 21% (29 cases); index 1% high and 3% (34 cases); dielectric constant κ 3% low and 37% (76 cases); Tauc gap 13% low and 23% (31 cases, and 1 with no value). Over amorphous materials of all sorts, they were 1% high and 2% for 50 bond lengths, and 1% high and 13% for 53 coordination numbers. No formation energy or thermal conductivity was compared.", "properties": {"density": {"bar": "met", "least_change_taken_as_resolved": "12%"}, "Young's modulus": {"bar": "missed, with an error in a change of 21% (23% among films), against a bar of 11% and 64% for predicting no change", "least_change_taken_as_resolved": "26%"}, "refractive index": {"bar": "missed, with an error in a change of 4.1% among films, against a bar of 3.5% and 19% for predicting no change", "least_change_taken_as_resolved": "7%"}, "dielectric constant κ": {"bar": "missed, with an error in a change of 37% (45% among films), against a bar of 15% and 90% for predicting no change", "least_change_taken_as_resolved": "57%"}, "Tauc gap": {"bar": "missed, with an error in a change of 23%, against a bar of 9% and 39% for predicting no change", "least_change_taken_as_resolved": "26%"}, "mean bond length": {"bar": "missed, with an error in a change of 2.7% among films, against a bar of 2% and 22% for predicting no change", "least_change_taken_as_resolved": "4%"}, "mean coordination number": {"bar": "missed, with an error in a change of 13% (15% among films), against a bar of 10% and 69% for predicting no change", "least_change_taken_as_resolved": "17%"}}}, "caution": "Some of these results are doubtful; see the notes after them.", "atoms_in_the_cell": {"Al": 4, "B": 3, "N": 7, "O": 58, "Si": 29}, "density_g_per_cm3": 2.346, "youngs_modulus_gpa": 74.958, "mean_coordination": 3.917, "mean_bond_length_angstrom": 1.636, "formation_energy_ev_per_atom": -2.684, "static_dielectric_constant": 4.609, "refractive_index": 1.538, "tauc_gap_ev": 6.697, "bulk_modulus_gpa": 47.218, "shear_modulus_gpa": 30.337, "electronic_dielectric_constant": 2.335, "hse06_gap_between_levels_at_gamma_ev": 5.006, "failures": [], "structure_from_the_learned_potential": {"cubic_cell_side_angstrom": 11.219, "positions_angstrom": {"Al": [[10.154, 9.165, 1.734], [11.203, 9.312, 4.697], [6.426, 5.352, 6.462], [4.026, 1.799, 2.69]], "B": [[5.215, 5.249, 2.25], [5.784, 0.489, 7.443], [1.939, 8.122, 6.608]], "N": [[10.801, 2.753, 2.119], [2.893, 2.533, 6.435], [9.376, 8.906, 0.04], [5.195, 1.074, 6.269], [0.416, 7.923, 9.978], [10.411, 10.946, 4.704], [3.391, 0.054, 1.646]], "O": [[7.41, 10.586, 4.765], [0.798, 5.95, 8.234], [5.17, 3.949, 6.442], [0.316, 9.771, 0.829], [7.105, 9.846, 10.077], [9.66, 5.974, 9.373], [7.599, 8.183, 6.922], [8.015, 2.739, 2.339], [7.59, 5.58, 7.739], [2.683, 7.52, 7.436], [8.957, 9.75, 2.805], [1.698, 7.319, 1.236], [7.026, 5.171, 4.834], [0.091, 8.386, 3.134], [2.36, 0.347, 10.333], [4.749, 10.36, 10.733], [9.442, 1.247, 6.829], [2.492, 2.57, 2.503], [5.381, 6.719, 6.683], [0.458, 1.883, 5.834], [6.062, 4.365, 1.661], [1.063, 3.744, 0.498], [2.369, 9.356, 3.255], [0.997, 1.53, 8.439], [8.22, 6.553, 2.846], [11.192, 10.53, 9.503], [7.49, 4.766, 10.18], [9.418, 2.105, 4.394], [5.489, 1.805, 1.783], [5.064, 11.066, 8.371], [2.726, 6.618, 9.963], [11.21, 1.464, 10.87], [9.606, 3.46, 10.888], [5.462, 9.269, 5.984], [1.182, 8.723, 5.821], [1.334, 4.741, 3.085], [3.002, 4.985, 5.217], [10.167, 7.743, 7.566], [5.015, 2.601, 4.205], [6.768, 8.271, 3.858], [7.311, 2.706, 6.161], [4.974, 10.017, 3.522], [3.356, 0.587, 4.178], [3.964, 4.916, 2.728], [7.132, 2.478, 11.165], [7.519, 7.336, 9.872], [7.053, 8.272, 1.102], [2.376, 6.939, 3.725], [2.703, 9.101, 11.007], [9.498, 8.82, 5.255], [8.28, 2.7, 8.718], [5.416, 8.606, 8.55], [2.398, 0.169, 6.559], [9.178, 6.388, 5.467], [7.117, 0.606, 7.698], [5.548, 6.569, 2.337], [3.175, 4.919, 7.849], [9.451, 4.526, 3.69]], "Si": [[8.91, 10.175, 4.335], [5.788, 2.544, 5.588], [2.716, 5.35, 3.662], [6.117, 9.569, 4.535], [3.495, 10.505, 3.074], [6.635, 2.834, 1.468], [2.379, 6.166, 8.454], [1.895, 7.739, 10.869], [10.894, 2.85, 0.392], [8.43, 5.644, 4.204], [5.947, 8.152, 7.088], [1.218, 3.427, 2.136], [3.567, 1.033, 5.774], [7.775, 8.594, 10.883], [5.608, 9.97, 9.457], [0.87, 0.648, 9.81], [9.42, 3.03, 3.078], [3.488, 4.105, 6.465], [10.265, 1.239, 5.426], [1.57, 1.567, 6.952], [1.674, 7.982, 2.717], [3.267, 10.627, 0.107], [8.137, 3.294, 10.224], [8.068, 1.858, 7.364], [10.834, 6.911, 8.833], [10.871, 9.365, 10.598], [9.034, 7.689, 6.394], [6.904, 7.432, 2.467], [8.027, 5.948, 9.242]]}}, "structure_relaxed_by_dft": {"cubic_cell_side_angstrom": 11.192, "positions_angstrom": {"Al": [[10.132, 9.164, 1.729], [11.188, 9.276, 4.704], [6.414, 5.335, 6.437], [4.005, 1.796, 2.688]], "B": [[5.194, 5.239, 2.245], [5.774, 0.476, 7.415], [1.972, 8.114, 6.603]], "N": [[10.766, 2.736, 2.113], [2.898, 2.522, 6.429], [9.359, 8.901, 0.041], [5.189, 1.057, 6.237], [0.428, 7.902, 9.952], [10.398, 10.911, 4.702], [3.364, 0.067, 1.646]], "O": [[7.397, 10.575, 4.772], [0.811, 5.926, 8.211], [5.171, 3.93, 6.417], [0.33, 9.758, 0.828], [7.093, 9.835, 10.04], [9.644, 5.942, 9.355], [7.573, 8.182, 6.909], [7.98, 2.733, 2.331], [7.576, 5.576, 7.712], [2.699, 7.498, 7.434], [8.931, 9.744, 2.792], [1.709, 7.285, 1.238], [7.008, 5.153, 4.808], [0.083, 8.367, 3.124], [2.359, 0.352, 10.291], [4.741, 10.338, 10.721], [9.444, 1.239, 6.816], [2.477, 2.568, 2.497], [5.364, 6.698, 6.652], [0.466, 1.897, 5.794], [6.038, 4.355, 1.649], [1.051, 3.755, 0.501], [2.361, 9.333, 3.255], [0.986, 1.549, 8.41], [8.209, 6.546, 2.839], [11.176, 10.505, 9.463], [7.454, 4.752, 10.149], [9.371, 2.076, 4.379], [5.459, 1.796, 1.771], [5.048, 11.038, 8.349], [2.738, 6.591, 9.955], [11.184, 1.465, 10.84], [9.57, 3.455, 10.861], [5.429, 9.257, 5.978], [1.203, 8.704, 5.824], [1.311, 4.729, 3.105], [2.995, 4.978, 5.222], [10.14, 7.724, 7.556], [4.991, 2.596, 4.183], [6.747, 8.259, 3.86], [7.303, 2.687, 6.138], [4.963, 10.018, 3.518], [3.33, 0.592, 4.164], [3.942, 4.911, 2.727], [7.101, 2.46, 11.127], [7.511, 7.327, 9.845], [7.024, 8.264, 1.098], [2.364, 6.927, 3.735], [2.695, 9.085, 10.985], [9.472, 8.788, 5.239], [8.26, 2.69, 8.688], [5.388, 8.572, 8.539], [2.387, 0.163, 6.545], [9.161, 6.363, 5.461], [7.111, 0.58, 7.665], [5.533, 6.558, 2.34], [3.197, 4.898, 7.85], [9.438, 4.506, 3.684]], "Si": [[8.894, 10.151, 4.328], [5.782, 2.529, 5.557], [2.701, 5.339, 3.67], [6.101, 9.563, 4.535], [3.48, 10.484, 3.066], [6.608, 2.825, 1.456], [2.392, 6.142, 8.446], [1.901, 7.715, 10.846], [10.861, 2.85, 0.39], [8.419, 5.629, 4.19], [5.922, 8.133, 7.073], [1.198, 3.423, 2.141], [3.56, 1.026, 5.759], [7.76, 8.586, 10.857], [5.588, 9.943, 9.438], [0.867, 0.655, 9.774], [9.387, 3.011, 3.07], [3.492, 4.091, 6.461], [10.249, 1.232, 5.402], [1.563, 1.572, 6.925], [1.664, 7.959, 2.711], [3.255, 10.611, 0.107], [8.107, 3.282, 10.191], [8.06, 1.836, 7.34], [10.817, 6.885, 8.815], [10.852, 9.345, 10.569], [9.006, 7.671, 6.384], [6.889, 7.425, 2.464], [8.01, 5.935, 9.22]]}}, "notes_on_the_results": {"known_limit": "Over the 6 cells of amorphous Si₈₂Al₁₁B₇ oxynitride with 10% N, 2 of the 15 B atoms have only two neighbours. The learned potential's fast quench often leaves such atoms, so boron's coordination here, and the properties that depend on it, needn't be a real glass's."}, "run_times": ["melt and quench on the learned potential PET-MAD-S 1.6 (with VASP's single points, to correct its pressure), 6 runs (99 to 104 atoms): 4,128 to 4,385 s each on 4 vCPUs (AMD EPYC).", "r²SCAN+rVV10 relaxation in VASP, 6 runs (99 to 104 atoms): 273 to 668 s each on 16 vCPUs (AMD EPYC, Intel Xeon).", "r²SCAN response to a field in VASP, 4 runs (99 to 101 atoms): 1,029 to 1,500 s each on 16 vCPUs (AMD EPYC, Intel Xeon).", "r²SCAN response to a field in VASP (again, by damped steps, as the Born charges had missed their sum rule), 3 runs (99 to 101 atoms): 724 to 1,250 s each on 16 vCPUs (AMD EPYC).", "r²SCAN+rVV10 force constants in VASP, 4 runs (99 to 101 atoms): 264 to 711 s each on 16 vCPUs (AMD EPYC, Intel Xeon).", "r²SCAN+rVV10 elastic constants in VASP, 6 runs (99 to 104 atoms): 718 to 1,244 s each on 16 vCPUs (AMD EPYC, Intel Xeon).", "HSE06 levels in VASP, 4 runs (99 to 101 atoms): 86 to 161 s each on 16 vCPUs (AMD EPYC).", "r²SCAN optical spectrum in VASP, 4 runs (99 to 101 atoms): 448 to 598 s each on 16 vCPUs (AMD EPYC, Intel Xeon)."]}